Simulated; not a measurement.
{"material": "amorphous SiO₂/largely crystalline HfO₂ with an oxide layer of 50% Sr and 50% Ta", "family": "dipole layers between amorphous silica and largely crystalline hafnia", "design": {"dopant": "Ta", "codopant": "Sr", "share": 50}, "added_cations_1e14_per_cm2": {"Sr": 3.63, "Ta": 3.63}, "method": "Learned potentials made this structure. NEP89 quenched the two films, and PET-MAD relaxed them, and then, with every mass set to 25 u, melted the middle of the stack at 5000 K, held it at 3200 K for 4.5 ps, cooled it to 1400 K in 9 ps and then to 100 K, and relaxed it. r²SCAN at 500 eV (PAW, Γ point, dipole correction) then relaxed it for up to 12 steps, towards 0.12 eV/Å. Atoms tagged 0 stayed where the potentials put them, and those tagged 2 moved as one body. The undoped stacks' and crystalline oxides' values were calculated beforehand in the DFT code, with the same PAW files. A threshold shift is the vacuum step of a blank, which is the same stack with a layer of HfO₂, less this stack's.", "check_against_measurements": "This method missed its check: for six elements, differences between mean shifts were 0.32 V off, where 0.25 was allowed and predicting no change gives 0.44. That supports a large change's direction, and not its size. The other quantities are unchecked. Measured with Sr alone, in other stacks: the most negative of five caps of unknown dose (Kirsch et al., Applied Physics Letters, 2008), whose shifts were 0.25 to 0.6 V in size (Sivasubramani et al., VLSI Symposium 2007).", "limits": "There is no silicon channel, gate metal or fixed charge, and the layer was put at the interface by hand. The potentials have no explicit long-range electrostatics. PET-MAD's energies favour large dipoles more than r²SCAN's do, so it probably exaggerates differences between layers. The slab's free faces can set its gap. The melt's height is fixed by an assumed volume for each oxide, which the added thickness mostly repeats.", "note": "This is one small glass. Its step scatters from glass to glass by 0.6 to 1.2 V, depending on the layer, so only the mean of many is a prediction. A state's shares are as the DFT code divides it among the atoms, and another division would give other shares.", "zero_of_the_shifts": "The blank only adds HfO₂ to HfO₂, which should shift nothing, yet its vacuum step lies 0.26 ± 0.05 V from that of the stack with no layer, for an unknown cause. So the zero of these shifts is unsure by about that much, and those from the blank were mostly more negative than the measured ones.", "threshold_shift_of_all_cells_V": {"mean": -0.627, "standard_error": 0.074, "cells": 128, "mean_from_the_stack_with_no_layer": -0.362}, "r2SCAN": {"vacuum_step_hafnia_less_silica_eV": 0.829, "slab_gap_eV": 2.175, "highest_filled_state_shares": {"O": 0.91, "Si": 0.0, "Hf": 0.07, "Sr": 0.0, "Ta": 0.01}, "lowest_empty_state_shares": {"O": 0.36, "Si": 0.04, "Hf": 0.0, "Sr": 0.01, "Ta": 0.59}, "threshold_shift_V": -2.525, "largest_force_left_eV_per_angstrom": 0.079, "dopants": {"Sr": {"effective_coordination_number": 4.78, "oxygen_bond_angstrom": 2.51, "share_of_its_oxygens_on_Si": 0.2, "share_of_its_oxygens_on_Hf": 0.65}, "Ta": {"effective_coordination_number": 4.3, "oxygen_bond_angstrom": 1.893, "share_of_its_oxygens_on_Si": 0.37, "share_of_its_oxygens_on_Hf": 0.42}}, "Si_O_Si_bridges": 43, "oxygens_on_one_Si": 10, "O_O_bonds": 0}, "structure_from_the_learned_potentials": {"cell_angstrom": [10.5, 10.5, 29.0], "elements": "O O O O O Si Si O O O O O O O Si O O Si O O O Si Si Si Si O O Si O O O Si O Si O O O O O O O Si O O O Si O Si O O Si Si O O Si O Si O O Si Si O O O Si O Si O O Si O Si O O O O Hf Hf O Hf Hf O O O O O O O O Hf O O Hf Hf O Hf O Hf Hf O O O Hf O Hf Hf O Hf O Hf O O O O Hf O Hf Hf O Hf O Hf O Hf O O O O O O O O O O O O O O O Hf Hf Hf O O O Sr O O O Ta O O Ta Sr O O O Sr Ta Sr O O O Ta O O", "tags": "0001000011000001111000010111010011111001001001101011111011010011100111102112122122111112222121222111112112221121221212221112111222121122212121121111111111111111111111", "positions_angstrom": [[8.595, 2.858, 5.064], [7.49, 2.323, 7.374], [4.572, 2.184, 7.658], [3.143, 6.331, 12.023], [8.938, 7.068, 8.315], [7.246, 3.088, 5.965], [4.482, 1.883, 6.069], [7.182, 4.684, 6.248], [5.564, 2.321, 10.014], [4.452, 0.148, 9.458], [0.291, 10.341, 7.728], [3.583, 8.041, 5.612], [9.866, 8.601, 6.022], [5.073, 6.066, 6.176], [10.054, 2.414, 5.666], [9.009, 4.104, 12.373], [1.733, 3.424, 11.923], [4.33, 1.738, 9.196], [2.883, 2.222, 9.905], [5.875, 2.416, 5.385], [7.478, 7.368, 6.214], [3.532, 6.531, 6.216], [8.811, 2.454, 8.296], [3.957, 7.709, 11.722], [6.568, 6.095, 6.751], [8.815, 3.562, 9.521], [2.138, 9.706, 10.286], [1.915, 1.967, 11.216], [2.935, 6.519, 7.737], [3.75, 4.825, 9.47], [10.207, 0.818, 5.328], [3.209, 9.513, 6.2], [2.62, 0.9, 12.22], [10.059, 0.109, 11.416], [3.102, 8.799, 12.577], [0.45, 1.376, 10.893], [8.912, 1.112, 9.16], [2.65, 5.409, 5.402], [6.499, 6.269, 8.372], [6.49, 1.996, 12.477], [4.184, 0.282, 5.824], [2.167, 3.931, 5.943], [1.438, 5.416, 9.967], [8.343, 9.506, 7.841], [10.048, 2.59, 7.276], [7.722, 6.783, 9.366], [6.78, 4.244, 11.101], [9.527, 10.202, 8.738], [8.536, 5.923, 10.506], [0.786, 3.398, 5.24], [5.82, 3.014, 11.434], [2.132, 9.888, 11.918], [9.791, 9.543, 10.195], [4.042, 8.083, 10.135], [8.516, 4.069, 14.028], [2.064, 4.099, 7.578], [3.449, 9.398, 9.364], [6.907, 4.455, 14.114], [1.741, 9.798, 5.604], [8.365, 4.348, 10.881], [8.673, 8.107, 7.046], [3.147, 9.31, 7.802], [6.454, 9.958, 11.855], [5.435, 7.588, 12.31], [6.805, 8.368, 11.786], [3.262, 2.797, 5.539], [2.335, 5.307, 8.648], [7.101, 8.0, 10.227], [8.773, 0.654, 12.152], [7.247, 0.577, 12.744], [9.962, 7.976, 14.996], [0.245, 10.005, 6.138], [4.124, 2.74, 23.869], [5.274, 2.759, 20.274], [3.836, 4.585, 14.569], [1.683, 2.739, 23.93], [9.206, 0.988, 19.733], [2.832, 4.489, 23.504], [9.332, 7.988, 21.915], [6.464, 9.86, 18.359], [0.244, 6.238, 22.406], [9.373, 9.744, 23.866], [5.283, 6.204, 20.148], [10.142, 0.188, 15.87], [10.264, 7.61, 17.979], [2.793, 9.732, 19.71], [5.603, 6.01, 16.247], [9.372, 2.743, 23.868], [6.931, 2.741, 23.923], [2.831, 0.988, 23.503], [6.612, 0.991, 22.105], [8.008, 6.441, 19.663], [8.078, 4.49, 23.497], [3.878, 4.486, 19.813], [1.682, 9.737, 23.928], [0.245, 2.74, 22.4], [9.335, 0.997, 21.912], [8.447, 0.854, 15.924], [3.828, 0.889, 19.85], [7.906, 6.837, 16.826], [2.756, 1.361, 17.945], [5.221, 4.421, 18.293], [2.831, 7.987, 23.506], [7.416, 9.693, 16.659], [1.394, 6.143, 18.482], [5.494, 6.241, 22.395], [6.608, 4.491, 22.106], [8.079, 7.99, 23.498], [10.473, 4.372, 18.38], [6.544, 2.808, 18.654], [4.084, 0.991, 21.918], [2.624, 7.675, 18.071], [6.932, 6.241, 23.921], [4.125, 9.743, 23.875], [9.346, 8.011, 19.806], [4.083, 7.995, 21.919], [3.862, 7.976, 19.665], [8.081, 0.991, 23.495], [1.36, 0.99, 22.114], [0.247, 9.738, 22.399], [0.043, 6.269, 20.233], [9.062, 4.537, 19.766], [0.069, 1.231, 18.341], [5.494, 2.74, 22.397], [2.501, 4.377, 18.191], [5.542, 2.706, 16.247], [10.473, 2.757, 20.352], [1.358, 4.491, 22.118], [1.684, 6.238, 23.936], [4.127, 6.241, 23.872], [10.426, 9.728, 20.265], [6.932, 9.741, 23.924], [8.045, 9.629, 19.533], [5.283, 9.804, 20.25], [9.329, 4.497, 21.913], [4.08, 4.495, 21.916], [9.373, 6.24, 23.877], [5.537, 8.053, 18.265], [1.36, 7.985, 22.117], [6.463, 6.128, 18.28], [5.493, 9.742, 22.4], [1.274, 2.778, 18.792], [7.856, 1.328, 17.965], [6.61, 7.992, 22.107], [2.829, 1.964, 15.304], [6.381, 8.303, 15.151], [0.925, 5.883, 16.42], [5.26, 1.06, 18.304], [7.707, 4.411, 18.176], [9.686, 6.699, 16.2], [7.884, 7.973, 12.862], [7.286, 0.227, 14.285], [3.005, 4.676, 11.172], [1.533, 3.92, 15.134], [8.821, 2.711, 14.814], [4.448, 10.144, 16.029], [2.756, 6.187, 20.069], [9.974, 7.126, 12.77], [4.052, 1.345, 16.478], [1.246, 9.738, 17.492], [9.418, 5.312, 14.629], [2.72, 2.682, 20.178], [7.99, 2.735, 20.077], [5.433, 4.426, 15.351], [4.436, 3.692, 11.927], [0.57, 9.689, 12.365]]}, "structure_after_r2SCAN": {"cell_angstrom": [10.5, 10.5, 29.0], "elements": "O O O O O Si Si O O O O O O O Si O O Si O O O Si Si Si Si O O Si O O O Si O Si O O O O O O O Si O O O Si O Si O O Si Si O O Si O Si O O Si Si O O O Si O Si O O Si O Si O O O O Hf Hf O Hf Hf O O O O O O O O Hf O O Hf Hf O Hf O Hf Hf O O O Hf O Hf Hf O Hf O Hf O O O O Hf O Hf Hf O Hf O Hf O Hf O O O O O O O O O O O O O O O Hf Hf Hf O O O Sr O O O Ta O O Ta Sr O O O Sr Ta Sr O O O Ta O O", "tags": "0001000011000001111000010111010011111001001001101011111011010011100111102112122122111112222121222111112112221121221212221112111222121122212121121111111111111111111111", "positions_angstrom": [[8.595, 2.858, 5.064], [7.49, 2.323, 7.374], [4.572, 2.184, 7.658], [3.277, 6.356, 12.014], [8.938, 7.068, 8.315], [7.246, 3.088, 5.965], [4.482, 1.883, 6.069], [7.182, 4.684, 6.248], [5.659, 2.337, 10.018], [4.54, 0.144, 9.42], [0.291, 10.341, 7.728], [3.583, 8.041, 5.612], [9.866, 8.601, 6.022], [5.073, 6.066, 6.176], [10.054, 2.414, 5.666], [9.427, 4.098, 12.154], [1.88, 3.452, 11.927], [4.424, 1.738, 9.207], [2.991, 2.245, 9.891], [5.875, 2.416, 5.385], [7.478, 7.368, 6.214], [3.532, 6.531, 6.216], [8.811, 2.454, 8.296], [4.088, 7.751, 11.735], [6.568, 6.095, 6.751], [8.865, 3.607, 9.431], [2.223, 9.729, 10.292], [2.014, 2.0, 11.188], [2.935, 6.519, 7.737], [3.772, 4.831, 9.418], [10.207, 0.818, 5.328], [3.209, 9.513, 6.2], [2.712, 0.943, 12.198], [10.163, 0.183, 11.348], [3.209, 8.84, 12.559], [0.565, 1.432, 10.786], [8.904, 1.111, 9.144], [2.65, 5.409, 5.402], [6.499, 6.269, 8.372], [6.486, 1.929, 12.528], [4.184, 0.282, 5.824], [2.167, 3.931, 5.943], [1.472, 5.454, 9.982], [8.343, 9.506, 7.841], [10.048, 2.59, 7.276], [7.724, 6.782, 9.358], [6.975, 4.15, 11.211], [9.527, 10.202, 8.738], [8.546, 5.915, 10.464], [0.786, 3.398, 5.24], [5.926, 2.984, 11.473], [2.214, 9.926, 11.934], [9.87, 9.56, 10.171], [4.123, 8.096, 10.129], [9.266, 3.966, 13.87], [2.064, 4.099, 7.578], [3.514, 9.405, 9.363], [7.719, 4.372, 14.156], [1.741, 9.798, 5.604], [8.517, 4.331, 10.846], [8.673, 8.107, 7.046], [3.147, 9.31, 7.802], [6.615, 9.948, 11.865], [5.581, 7.61, 12.279], [6.963, 8.368, 11.756], [3.262, 2.797, 5.539], [2.335, 5.307, 8.648], [7.141, 8.033, 10.169], [8.846, 0.824, 11.932], [7.415, 0.601, 12.696], [10.942, 7.814, 14.453], [0.245, 10.005, 6.138], [5.31, 2.616, 23.419], [6.436, 2.679, 19.785], [4.722, 4.483, 14.636], [2.868, 2.615, 23.48], [10.404, 0.853, 19.304], [4.017, 4.365, 23.054], [10.518, 7.864, 21.466], [7.631, 9.73, 18.07], [1.429, 6.114, 21.956], [10.558, 9.62, 23.416], [6.453, 5.984, 19.68], [11.073, 0.052, 15.374], [11.399, 7.557, 17.505], [3.939, 9.622, 19.257], [6.569, 6.087, 16.036], [10.558, 2.619, 23.418], [8.116, 2.617, 23.473], [4.016, 0.865, 23.053], [7.797, 0.867, 21.655], [9.193, 6.34, 19.235], [9.263, 4.366, 23.047], [5.01, 4.364, 19.358], [2.868, 9.613, 23.478], [1.431, 2.616, 21.95], [10.52, 0.873, 21.462], [9.359, 0.671, 15.548], [4.959, 0.773, 19.423], [9.011, 6.707, 16.466], [3.89, 1.289, 17.532], [6.278, 4.247, 17.648], [4.017, 7.864, 23.056], [8.435, 9.483, 16.299], [2.528, 6.046, 18.011], [6.679, 6.117, 21.946], [7.793, 4.367, 21.656], [9.264, 7.866, 23.048], [11.569, 4.225, 17.9], [7.678, 2.632, 18.189], [5.27, 0.867, 21.468], [3.751, 7.571, 17.618], [8.117, 6.117, 23.471], [5.31, 9.619, 23.425], [10.542, 7.898, 19.379], [5.268, 7.871, 21.469], [4.978, 7.874, 19.229], [9.266, 0.867, 23.045], [2.545, 0.866, 21.664], [1.432, 9.614, 21.949], [1.228, 6.148, 19.756], [10.197, 4.408, 19.328], [1.232, 1.116, 17.873], [6.679, 2.616, 21.947], [3.612, 4.272, 17.745], [6.65, 2.433, 15.918], [11.629, 2.635, 19.905], [2.543, 4.367, 21.668], [2.87, 6.114, 23.486], [5.313, 6.117, 23.422], [11.627, 9.61, 19.809], [8.118, 9.618, 23.474], [9.232, 9.507, 19.186], [6.418, 9.69, 19.845], [10.515, 4.373, 21.463], [5.266, 4.371, 21.466], [10.558, 6.116, 23.427], [6.661, 7.96, 17.919], [2.545, 7.861, 21.667], [7.607, 6.037, 17.899], [6.679, 9.618, 21.95], [2.411, 2.667, 18.368], [8.988, 1.13, 17.572], [7.795, 7.868, 21.657], [3.899, 1.802, 14.895], [6.942, 8.233, 15.03], [1.976, 5.79, 15.964], [6.372, 0.854, 17.88], [8.771, 4.289, 17.789], [10.749, 6.628, 15.776], [8.139, 7.925, 12.702], [7.742, 0.236, 14.185], [3.12, 4.709, 11.152], [2.424, 3.696, 14.902], [9.679, 2.548, 14.472], [5.185, 9.867, 15.671], [3.917, 6.067, 19.604], [10.24, 6.96, 12.398], [5.12, 1.14, 16.044], [2.397, 9.639, 16.925], [10.305, 5.158, 14.322], [3.871, 2.586, 19.75], [9.153, 2.585, 19.601], [6.284, 4.347, 15.471], [4.552, 3.747, 11.883], [0.64, 9.787, 12.321]]}, "run_times": ["melt and quench of 2 cells with the learned potential PET-MAD, 64 runs (166 atoms): 3,141 to 6,192 s each on 4 vCPUs (AMD EPYC).", "r²SCAN relaxation, 128 runs (166 atoms): 117 to 1,399 s each on 16 vCPUs (AMD EPYC, Intel Xeon).", "HSE06 single point, 4 runs (166 atoms): 472 to 750 s each on 16 vCPUs (AMD EPYC, Intel Xeon)."]}